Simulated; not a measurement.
{"material": "MgSe₀.₅₆₂₅Te₀.₄₃₇₅/InP₀.₅₆₂₅Sb₀.₄₃₇₅ on MgSe₀.₅₆₂₅Te₀.₄₃₇₅(110)", "family": "junctions between semiconductors of different families", "design": {"substrate": "MgSe0.5625Te0.4375", "face": "110", "first": "MgSe0.5625Te0.4375", "second": "InP0.5625Sb0.4375"}, "junction": "MgSe₀.₅₆₂₅Te₀.₄₃₇₅/InP₀.₅₆₂₅Sb₀.₄₃₇₅ on MgSe₀.₅₆₂₅Te₀.₄₃₇₅(110)", "substrate": "MgSe0.5625Te0.4375", "face": "110", "method": "VASP. Each layer is strained to the substrate's lattice and relaxed in r²SCAN+rVV10. Its band edges are HSE06's, plus the shift that spin–orbit coupling gives the valence edge in r²SCAN. A superlattice of the two, relaxed in r²SCAN, lines them up. An alloy's conduction edge is the centre of its lowest unfolded valley. Its valence edge comes from the centre of its cell's three top levels, split again by the standard three-band formula, with its parents' calculated splitting under this strain and the cell's own strength of spin–orbit coupling.", "check_against_measurements": {"summary": "Against 14 measured junctions between families, the barrier for holes missed by 0.38 eV on average and by up to 0.75. Ten have germanium or its tin alloy as one side, six of them from one laboratory, and all ten steps came out too large in size. Only two join a III–V to a II–VI, and both came out about 0.2 eV too small. The other two, with silicon and copper chloride, came out 0.6 eV too small, and silicon-rich layers were left out of these rules after that was seen. Ten were measured on (001), where the offset depends on the interface's make-up, and all were calculated on (110). Barriers for electrons missed by 0.34 on average, their changes were no better than predicting none, and the gaps weren't scored.", "properties": {"barrier for holes": {"bar": "missed, with values 0.38 eV off on average against a bar of 0.34, though its error in a change is 0.17 where predicting no change has 0.49", "least_change_taken_as_resolved": "0.65 eV"}}, "failed": {"barrier for electrons": "an error in a change of 0.34 eV, against a bar of 0.17 and 0.33 for predicting no change"}}, "limits": "The atoms are at rest and the interfaces abrupt. Each layer is taken as coherent and uniform, whether or not it could be grown so. This method's gaps are mostly too small, by up to about 0.3 eV in cubic III–V compounds, 0.5 in cubic II–VI ones and 0.9 in ZnO, so it can close a narrow gap that is really open. Real interfaces between families mix and dope each other, which is left out. Against the centre of the top levels in cells of 256 atoms, in r²SCAN without spin–orbit coupling, an alloy's valence edge was mostly within 0.04 eV, but up to 0.12 too low in alloys of very unlike anions, whose highest, partly localised level lay up to 0.18 above it. The small cell also mixes the valleys, so the conduction edge can lie 0.3 eV above the cell's lowest level, and is then uncertain by about 0.1.", "definition": "A barrier is the step in energy that a carrier meets in passing from the first layer into the second, as the mean of the superlattice's two interfaces. For electrons it is the second layer's conduction edge less the first's, and for holes the first layer's valence edge less the second's.", "barriers_eV": {"HSE06": {"electrons": -1.01, "holes": -1.419}, "HSE06 with spin–orbit coupling": {"electrons": -1.01, "holes": -1.383}}, "alignment_as_calculated": "of type I, with both carriers in the second layer", "first_layer": {"material": "MgSe0.5625Te0.4375", "cell": "one special quasirandom structure of 32 atoms", "unstrained_a_by_Vegards_law_A": 6.161, "mean_strain_in_plane_percent": 0.0, "strain_along_growth_axis_percent": -0.15, "mean_tensile_stress_in_plane_GPa": 0.1, "mean_bond_lengths_A": {"Mg–Se": 2.594, "Mg–Te": 2.768}, "band_gap_eV": {"HSE06": 3.065, "HSE06 with spin–orbit coupling": 2.89}, "HSE06_valleys_above_conduction_edge_eV": {"Γ": [0.0], "X": [0.56, 0.56, 0.53], "Δ": [0.73, 0.72, 0.69], "L": [1.26, 1.27, 1.27, 1.28]}, "splitting_of_top_two_valence_bands_from_its_parents_under_this_strain_eV": 0.0, "small_cells_own_highest_level_above_the_valence_edge_eV": 0.097, "structure_before_relaxing": {"cell_A": [[8.713, 0.0, 0.0], [0.0, 12.322, 0.0], [0.0, 0.0, 8.713]], "symbols": ["Mg", "Se", "Mg", "Se", "Mg", "Te", "Mg", "Se", "Mg", "Se", "Mg", "Se", "Mg", "Te", "Mg", "Te", "Mg", "Se", "Mg", "Se", "Mg", "Se", "Mg", "Te", "Mg", "Se", "Mg", "Te", "Mg", "Te", "Mg", "Te"], "positions_A": [[0.0, 0.0, 1.089], [0.0, 1.54, 3.267], [2.178, 3.08, 3.267], [2.178, 4.621, 1.089], [0.0, 0.0, 5.446], [0.0, 1.54, 7.624], [2.178, 3.08, 7.624], [2.178, 4.621, 5.446], [0.0, 6.161, 1.089], [0.0, 7.701, 3.267], [2.178, 9.242, 3.267], [2.178, 10.782, 1.089], [0.0, 6.161, 5.446], [0.0, 7.701, 7.624], [2.178, 9.242, 7.624], [2.178, 10.782, 5.446], [4.356, 0.0, 1.089], [4.356, 1.54, 3.267], [6.535, 3.08, 3.267], [6.535, 4.621, 1.089], [4.356, 0.0, 5.446], [4.356, 1.54, 7.624], [6.535, 3.08, 7.624], [6.535, 4.621, 5.446], [4.356, 6.161, 1.089], [4.356, 7.701, 3.267], [6.535, 9.242, 3.267], [6.535, 10.782, 1.089], [4.356, 6.161, 5.446], [4.356, 7.701, 7.624], [6.535, 9.242, 7.624], [6.535, 10.782, 5.446]]}, "structure_after_relaxing": {"cell_A": [[8.713, 0.0, 0.0], [0.0, 12.322, 0.0], [0.0, 0.0, 8.7]], "symbols": ["Mg", "Se", "Mg", "Se", "Mg", "Te", "Mg", "Se", "Mg", "Se", "Mg", "Se", "Mg", "Te", "Mg", "Te", "Mg", "Se", "Mg", "Se", "Mg", "Se", "Mg", "Te", "Mg", "Se", "Mg", "Te", "Mg", "Te", "Mg", "Te"], "positions_A": [[0.119, -0.001, 1.198], [0.04, 1.623, 3.204], [2.184, 3.081, 3.257], [2.2, 4.587, 1.149], [0.006, 0.146, 5.304], [0.045, 1.62, 7.649], [2.289, 3.249, 7.617], [2.191, 4.576, 5.376], [0.005, 5.99, 1.198], [0.04, 7.623, 3.221], [2.18, 9.134, 3.146], [2.209, 10.815, 1.157], [0.114, 6.11, 5.323], [0.043, 7.613, 7.65], [2.179, 9.365, 7.732], [2.207, 10.811, 5.373], [4.24, 0.113, 1.093], [4.317, 1.606, 3.22], [6.529, 2.961, 3.151], [6.518, 4.591, 1.157], [4.354, 0.241, 5.433], [4.314, 1.622, 7.654], [6.426, 3.113, 7.748], [6.509, 4.584, 5.391], [4.355, 6.024, 1.227], [4.317, 7.649, 3.222], [6.534, 9.01, 3.261], [6.508, 10.823, 1.156], [4.222, 6.151, 5.304], [4.316, 7.614, 7.653], [6.536, 9.241, 7.612], [6.511, 10.823, 5.367]]}}, "second_layer": {"material": "InP0.5625Sb0.4375", "cell": "one special quasirandom structure of 32 atoms", "unstrained_a_by_Vegards_law_A": 6.166, "mean_strain_in_plane_percent": -0.08, "strain_along_growth_axis_percent": -0.01, "mean_tensile_stress_in_plane_GPa": 0.1, "mean_bond_lengths_A": {"In–P": 2.582, "In–Sb": 2.792}, "band_gap_eV": {"HSE06": 0.636, "HSE06 with spin–orbit coupling": 0.497}, "HSE06_valleys_above_conduction_edge_eV": {"Γ": [0.0], "L": [0.82, 0.83, 0.81, 0.83], "X": [1.29, 1.29, 1.19], "Δ": [1.32, 1.31, 1.21]}, "splitting_of_top_two_valence_bands_from_its_parents_under_this_strain_eV": 0.006, "small_cells_own_highest_level_above_the_valence_edge_eV": 0.099, "structure_before_relaxing": {"cell_A": [[8.713, 0.0, 0.0], [0.0, 12.322, 0.0], [0.0, 0.0, 8.724]], "symbols": ["In", "P", "In", "P", "In", "Sb", "In", "P", "In", "P", "In", "P", "In", "Sb", "In", "Sb", "In", "P", "In", "P", "In", "P", "In", "Sb", "In", "P", "In", "Sb", "In", "Sb", "In", "Sb"], "positions_A": [[0.0, 0.0, 1.091], [0.0, 1.54, 3.272], [2.178, 3.08, 3.272], [2.178, 4.621, 1.091], [0.0, 0.0, 5.453], [0.0, 1.54, 7.634], [2.178, 3.08, 7.634], [2.178, 4.621, 5.453], [0.0, 6.161, 1.091], [0.0, 7.701, 3.272], [2.178, 9.242, 3.272], [2.178, 10.782, 1.091], [0.0, 6.161, 5.453], [0.0, 7.701, 7.634], [2.178, 9.242, 7.634], [2.178, 10.782, 5.453], [4.356, 0.0, 1.091], [4.356, 1.54, 3.272], [6.535, 3.08, 3.272], [6.535, 4.621, 1.091], [4.356, 0.0, 5.453], [4.356, 1.54, 7.634], [6.535, 3.08, 7.634], [6.535, 4.621, 5.453], [4.356, 6.161, 1.091], [4.356, 7.701, 3.272], [6.535, 9.242, 3.272], [6.535, 10.782, 1.091], [4.356, 6.161, 5.453], [4.356, 7.701, 7.634], [6.535, 9.242, 7.634], [6.535, 10.782, 5.453]]}, "structure_after_relaxing": {"cell_A": [[8.713, 0.0, 0.0], [0.0, 12.322, 0.0], [0.0, 0.0, 8.719]], "symbols": ["In", "P", "In", "P", "In", "Sb", "In", "P", "In", "P", "In", "P", "In", "Sb", "In", "Sb", "In", "P", "In", "P", "In", "P", "In", "Sb", "In", "P", "In", "Sb", "In", "Sb", "In", "Sb"], "positions_A": [[0.153, -0.003, 1.245], [0.047, 1.638, 3.201], [2.192, 3.091, 3.251], [2.197, 4.577, 1.145], [-0.002, 0.16, 5.27], [0.025, 1.598, 7.668], [2.281, 3.248, 7.631], [2.206, 4.567, 5.379], [0.007, 5.974, 1.208], [0.052, 7.607, 3.211], [2.2, 9.115, 3.14], [2.219, 10.828, 1.206], [0.167, 6.12, 5.309], [0.066, 7.625, 7.666], [2.181, 9.423, 7.811], [2.202, 10.814, 5.392], [4.221, 0.126, 1.126], [4.315, 1.624, 3.231], [6.53, 2.953, 3.144], [6.512, 4.584, 1.177], [4.341, 0.28, 5.44], [4.294, 1.626, 7.687], [6.393, 3.115, 7.801], [6.522, 4.589, 5.412], [4.348, 6.002, 1.228], [4.307, 7.613, 3.208], [6.52, 8.951, 3.248], [6.514, 10.814, 1.165], [4.204, 6.151, 5.291], [4.301, 7.629, 7.665], [6.543, 9.25, 7.61], [6.496, 10.82, 5.341]]}}, "superlattice_before_relaxing": {"cell_A": [[8.713, 0.0, 0.0], [0.0, 12.322, 0.0], [0.0, 0.0, 34.839]], "symbols": ["Mg", "Se", "Mg", "Se", "Mg", "Te", "Mg", "Se", "Mg", "Se", "Mg", "Se", "Mg", "Te", "Mg", "Te", "Mg", "Se", "Mg", "Se", "Mg", "Se", "Mg", "Te", "Mg", "Se", "Mg", "Te", "Mg", "Te", "Mg", "Te", "Mg", "Se", "Mg", "Se", "Mg", "Te", "Mg", "Se", "Mg", "Se", "Mg", "Se", "Mg", "Te", "Mg", "Te", "Mg", "Se", "Mg", "Se", "Mg", "Se", "Mg", "Te", "Mg", "Se", "Mg", "Te", "Mg", "Te", "Mg", "Te", "In", "P", "In", "P", "In", "Sb", "In", "P", "In", "P", "In", "P", "In", "Sb", "In", "Sb", "In", "P", "In", "P", "In", "P", "In", "Sb", "In", "P", "In", "Sb", "In", "Sb", "In", "Sb", "In", "P", "In", "P", "In", "Sb", "In", "P", "In", "P", "In", "P", "In", "Sb", "In", "Sb", "In", "P", "In", "P", "In", "P", "In", "Sb", "In", "P", "In", "Sb", "In", "Sb", "In", "Sb"], "positions_A": [[0.119, 12.321, 1.198], [0.04, 1.623, 3.204], [2.184, 3.081, 3.257], [2.2, 4.587, 1.149], [0.006, 0.146, 5.304], [0.045, 1.62, 7.649], [2.289, 3.249, 7.617], [2.191, 4.576, 5.376], [0.005, 5.99, 1.198], [0.04, 7.623, 3.221], [2.18, 9.134, 3.146], [2.209, 10.815, 1.157], [0.114, 6.11, 5.323], [0.043, 7.613, 7.65], [2.179, 9.365, 7.732], [2.207, 10.811, 5.373], [4.24, 0.113, 1.093], [4.317, 1.606, 3.22], [6.529, 2.961, 3.151], [6.518, 4.591, 1.157], [4.354, 0.241, 5.433], [4.314, 1.622, 7.654], [6.426, 3.113, 7.748], [6.509, 4.584, 5.391], [4.355, 6.024, 1.227], [4.317, 7.649, 3.222], [6.534, 9.01, 3.261], [6.508, 10.823, 1.156], [4.222, 6.151, 5.304], [4.316, 7.614, 7.653], [6.536, 9.241, 7.612], [6.511, 10.823, 5.367], [0.119, 12.321, 9.899], [0.04, 1.623, 11.904], [2.184, 3.081, 11.957], [2.2, 4.587, 9.85], [0.006, 0.146, 14.004], [0.045, 1.62, 16.349], [2.289, 3.249, 16.317], [2.191, 4.576, 14.076], [0.005, 5.99, 9.899], [0.04, 7.623, 11.921], [2.18, 9.134, 11.847], [2.209, 10.815, 9.857], [0.114, 6.11, 14.023], [0.043, 7.613, 16.35], [2.179, 9.365, 16.432], [2.207, 10.811, 14.073], [4.24, 0.113, 9.793], [4.317, 1.606, 11.92], [6.529, 2.961, 11.851], [6.518, 4.591, 9.857], [4.354, 0.241, 14.133], [4.314, 1.622, 16.355], [6.426, 3.113, 16.448], [6.509, 4.584, 14.091], [4.355, 6.024, 9.927], [4.317, 7.649, 11.923], [6.534, 9.01, 11.961], [6.508, 10.823, 9.857], [4.222, 6.151, 14.005], [4.316, 7.614, 16.353], [6.536, 9.241, 16.313], [6.511, 10.823, 14.067], [0.153, 12.319, 18.646], [0.047, 1.638, 20.602], [2.192, 3.091, 20.652], [2.197, 4.577, 18.546], [8.711, 0.16, 22.67], [0.025, 1.598, 25.069], [2.281, 3.248, 25.032], [2.206, 4.567, 22.779], [0.007, 5.974, 18.609], [0.052, 7.607, 20.611], [2.2, 9.115, 20.541], [2.219, 10.828, 18.606], [0.167, 6.12, 22.71], [0.066, 7.625, 25.066], [2.181, 9.423, 25.212], [2.202, 10.814, 22.792], [4.221, 0.126, 18.527], [4.315, 1.624, 20.631], [6.53, 2.953, 20.545], [6.512, 4.584, 18.577], [4.341, 0.28, 22.841], [4.294, 1.626, 25.088], [6.393, 3.115, 25.202], [6.522, 4.589, 22.812], [4.348, 6.002, 18.628], [4.307, 7.613, 20.608], [6.52, 8.951, 20.648], [6.514, 10.814, 18.566], [4.204, 6.151, 22.691], [4.301, 7.629, 25.066], [6.543, 9.25, 25.011], [6.496, 10.82, 22.741], [0.153, 12.319, 27.365], [0.047, 1.638, 29.321], [2.192, 3.091, 29.371], [2.197, 4.577, 27.265], [8.711, 0.16, 31.39], [0.025, 1.598, 33.788], [2.281, 3.248, 33.751], [2.206, 4.567, 31.499], [0.007, 5.974, 27.328], [0.052, 7.607, 29.331], [2.2, 9.115, 29.26], [2.219, 10.828, 27.326], [0.167, 6.12, 31.429], [0.066, 7.625, 33.786], [2.181, 9.423, 33.931], [2.202, 10.814, 31.512], [4.221, 0.126, 27.246], [4.315, 1.624, 29.35], [6.53, 2.953, 29.264], [6.512, 4.584, 27.296], [4.341, 0.28, 31.56], [4.294, 1.626, 33.807], [6.393, 3.115, 33.921], [6.522, 4.589, 31.532], [4.348, 6.002, 27.347], [4.307, 7.613, 29.328], [6.52, 8.951, 29.368], [6.514, 10.814, 27.285], [4.204, 6.151, 31.41], [4.301, 7.629, 33.785], [6.543, 9.25, 33.73], [6.496, 10.82, 31.46]]}, "superlattice_after_relaxing": {"cell_A": [[8.713, 0.0, 0.0], [0.0, 12.322, 0.0], [0.0, 0.0, 34.839]], "symbols": ["Mg", "Se", "Mg", "Se", "Mg", "Te", "Mg", "Se", "Mg", "Se", "Mg", "Se", "Mg", "Te", "Mg", "Te", "Mg", "Se", "Mg", "Se", "Mg", "Se", "Mg", "Te", "Mg", "Se", "Mg", "Te", "Mg", "Te", "Mg", "Te", "Mg", "Se", "Mg", "Se", "Mg", "Te", "Mg", "Se", "Mg", "Se", "Mg", "Se", "Mg", "Te", "Mg", "Te", "Mg", "Se", "Mg", "Se", "Mg", "Se", "Mg", "Te", "Mg", "Se", "Mg", "Te", "Mg", "Te", "Mg", "Te", "In", "P", "In", "P", "In", "Sb", "In", "P", "In", "P", "In", "P", "In", "Sb", "In", "Sb", "In", "P", "In", "P", "In", "P", "In", "Sb", "In", "P", "In", "Sb", "In", "Sb", "In", "Sb", "In", "P", "In", "P", "In", "Sb", "In", "P", "In", "P", "In", "P", "In", "Sb", "In", "Sb", "In", "P", "In", "P", "In", "P", "In", "Sb", "In", "P", "In", "Sb", "In", "Sb", "In", "Sb"], "positions_A": [[0.134, 12.261, 1.284], [0.04, 1.566, 3.271], [2.192, 3.007, 3.27], [2.199, 4.515, 1.162], [0.008, 0.076, 5.354], [0.038, 1.562, 7.683], [2.284, 3.179, 7.634], [2.194, 4.506, 5.389], [0.007, 5.916, 1.262], [0.043, 7.571, 3.264], [2.196, 9.06, 3.173], [2.236, 10.791, 1.234], [0.129, 6.051, 5.35], [0.044, 7.556, 7.67], [2.175, 9.311, 7.756], [2.205, 10.746, 5.395], [4.219, 0.15, 1.029], [4.312, 1.538, 3.235], [6.52, 2.872, 3.177], [6.509, 4.521, 1.205], [4.341, 0.182, 5.444], [4.308, 1.558, 7.67], [6.418, 3.052, 7.757], [6.52, 4.52, 5.403], [4.346, 5.95, 1.274], [4.317, 7.573, 3.271], [6.524, 8.931, 3.287], [6.482, 10.808, 1.227], [4.229, 6.072, 5.344], [4.311, 7.56, 7.673], [6.535, 9.177, 7.608], [6.503, 10.768, 5.371], [0.123, 12.269, 9.931], [0.04, 1.575, 11.922], [2.191, 3.022, 11.954], [2.197, 4.529, 9.855], [0.011, 0.087, 14.01], [0.038, 1.611, 16.335], [2.294, 3.243, 16.387], [2.198, 4.496, 14.081], [0.007, 5.932, 9.915], [0.044, 7.571, 11.925], [2.189, 9.08, 11.84], [2.204, 10.762, 9.869], [0.134, 6.03, 14.0], [0.073, 7.591, 16.303], [2.18, 9.407, 16.47], [2.207, 10.762, 14.061], [4.23, 0.054, 9.816], [4.315, 1.55, 11.934], [6.524, 2.9, 11.844], [6.515, 4.535, 9.86], [4.339, 0.203, 14.158], [4.305, 1.584, 16.398], [6.408, 3.114, 16.494], [6.519, 4.518, 14.085], [4.35, 5.961, 9.933], [4.315, 7.584, 11.927], [6.529, 8.947, 11.916], [6.508, 10.773, 9.834], [4.226, 6.06, 13.989], [4.288, 7.593, 16.308], [6.537, 9.176, 16.196], [6.5, 10.79, 13.989], [0.135, 12.32, 18.705], [0.044, 1.711, 20.585], [2.19, 3.172, 20.641], [2.192, 4.613, 18.525], [8.71, 0.224, 22.653], [0.028, 1.665, 25.051], [2.28, 3.322, 25.021], [2.21, 4.642, 22.772], [0.009, 5.983, 18.679], [0.049, 7.691, 20.599], [2.193, 9.202, 20.496], [2.194, 10.847, 18.518], [0.166, 6.192, 22.693], [0.067, 7.695, 25.054], [2.18, 9.494, 25.196], [2.205, 10.878, 22.772], [4.242, 0.03, 18.704], [4.322, 1.7, 20.645], [6.533, 3.049, 20.503], [6.524, 4.629, 18.499], [4.344, 0.348, 22.85], [4.297, 1.703, 25.082], [6.399, 3.186, 25.183], [6.522, 4.658, 22.792], [4.351, 5.995, 18.692], [4.312, 7.702, 20.58], [6.526, 9.058, 20.583], [6.538, 10.797, 18.402], [4.21, 6.232, 22.667], [4.303, 7.702, 25.05], [6.547, 9.323, 24.999], [6.495, 10.883, 22.72], [0.15, 12.392, 27.355], [0.046, 1.706, 29.318], [2.19, 3.169, 29.35], [2.197, 4.656, 27.249], [8.707, 0.246, 31.4], [0.037, 1.554, 33.864], [2.264, 3.191, 33.571], [2.2, 4.674, 31.46], [0.005, 6.052, 27.323], [0.051, 7.685, 29.327], [2.2, 9.189, 29.245], [2.218, 10.902, 27.308], [0.163, 6.242, 31.456], [0.043, 7.597, 33.895], [2.178, 9.339, 33.802], [2.197, 10.89, 31.492], [4.224, 0.197, 27.231], [4.315, 1.696, 29.331], [6.53, 3.031, 29.25], [6.513, 4.656, 27.278], [4.346, 0.343, 31.529], [4.293, 1.643, 33.771], [6.415, 3.055, 33.751], [6.528, 4.694, 31.496], [4.35, 6.079, 27.337], [4.309, 7.685, 29.326], [6.52, 9.03, 29.38], [6.514, 10.882, 27.283], [4.209, 6.261, 31.44], [4.32, 7.601, 33.885], [6.541, 9.232, 33.708], [6.503, 10.884, 31.493]]}, "run_times": ["r²SCAN+rVV10 relaxation of a strained layer in VASP, 2 runs (32 atoms): 2,896 to 4,443 s each on 16 vCPUs (AMD EPYC).", "r²SCAN and HSE06 levels of a strained layer in VASP, 2 runs (32 atoms): 1,837 to 3,096 s each on 16 vCPUs (AMD EPYC, Intel Xeon).", "r²SCAN levels of a strained layer, without and with spin–orbit coupling, in VASP, 2 runs (32 atoms): 768 to 1,156 s each on 16 vCPUs (AMD EPYC).", "r²SCAN relaxation of the superlattice in VASP (128 atoms): 3,978 s on 60 vCPUs (AMD EPYC)."]}